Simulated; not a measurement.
{"formula": "TlSmTe2", "space_group": "R-3m", "property": "effective masses", "method": {"name": "r²SCAN+rVV10 without spin–orbit coupling or phonons, as the bare bands' conductivity masses, averaged over each edge's carriers at 300 K", "program": "Our DFT code and BoltzTraP2 26.3.1", "known_error": "We have no test with 4f electrons in the core, and in our tests against HSE06 with spin–orbit coupling, r²SCAN's mean masses were 8% off for the electrons of 12 semiconductors and 13% off for the holes of nine, which were mostly too light."}, "notes": ["A carrier's mass is the harmonic mean over directions.", "The distance to the next band is the least at one k-point, among the states within 0.1 eV of the edge.", "Spin–orbit coupling on its heavy atoms can change the masses markedly.", "Real 4f levels, which are left out, can lie within the gap, and then take the place of a band edge.", "Coordinates of k are in the reciprocal axes of the conventional cell.", "The remaining notes are on the crystal's structure and ground state.", "Sm is calculated as trivalent, with its 4f electrons held in the core, so their moment and levels are left out. Its PAW file is pslibrary's, regenerated with an added f projector that was set by agreement with VASP.", "Without spin–orbit coupling, a narrow gap in r²SCAN+rVV10 of a compound of Sb, Te, Hg or Tl can be too wide as well as too narrow.", "With spin–orbit coupling a gap in r²SCAN+rVV10 is usually too narrow, so it needn't be nearer the real one than the gap without.", "The ground state's values with spin–orbit coupling are our DFT code's without it, plus the changes that VASP finds in r²SCAN, since our DFT code can't add it with our PAW files that hold 4f electrons in the core."], "caution": "The crystal's structure or ground state is in some doubt; see the notes after the results.", "values": {"electron_mass_mₑ": 0.57, "electron_masses_by_direction_mₑ": {"in the ab plane": 0.4, "along c": 4.3}, "electron_density_of_states_mass_mₑ": 2.3, "effective_density_of_conduction_states_at_300_K_per_cm3": 8.8e+19, "conduction_bottom_at": "zone-boundary point k = (0, 0.5, 1)", "distance_to_the_next_conduction_band_eV": 0.79, "hole_mass_mₑ": 0.22, "hole_masses_by_direction_mₑ": {"in the ab plane": 0.25, "along c": 0.18}, "hole_density_of_states_mass_mₑ": 0.21, "effective_density_of_valence_states_at_300_K_per_cm3": 2.5e+18, "valence_top_at": "zone-boundary point k = (0, 0, 1.5)", "distance_to_the_next_valence_band_eV": 0.91}, "structure": {"cell": {"a": 4.476, "c": 24.247}, "sites": [["Tl", "3a", 0, 0, 0], ["Sm", "3b", 0, 0, 0.5], ["Te", "6c", 0, 0, 0.2401]], "relaxed_in": "r²SCAN+rVV10", "starting_structure": "a calculated one from the Materials Project"}, "ground_state": {"method": "r²SCAN+rVV10", "program": "our DFT code", "energy_above_hull_meV_per_atom": 0, "magnetic_order_without_4f_moments": "none"}, "notes_on_the_results": {"notes": ["The remaining notes are on the crystal's structure and ground state.", "The ground state's band edges weren't searched for again with spin–orbit coupling, so its gap with that may be too wide."]}, "run_times": {"this_property": ["Our DFT code, r²SCAN+rVV10 single point with band energies, 4 runs (4 atoms, 196 k-points): from 8 s (bands at 50 k-points) to 18 s (bands at 253 k-points) on 4 vCPUs (AMD EPYC), summing to 58 s.", "Our DFT code, r²SCAN+rVV10 single point with band energies, 2 runs (4 atoms, 196 k-points, bands at 320 k-points): 5 to 7 s each on 16 vCPUs (AMD EPYC).", "BoltzTraP2, band interpolation and Boltzmann transport (4 atoms, 2 bands, 711 irreducible k-points): 32 s on 4 vCPUs (AMD EPYC).", "Together these used 9.2 vCPU-minutes."]}}